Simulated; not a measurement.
{"formula": "Fe2O3", "space_group": "R-3c", "property": "relaxed structure and ground state", "method": {"name": "r²SCAN0", "program": "dft", "in_general": "The crystal is relaxed with density functional theory in a plane-wave PAW code, using r²SCAN0, a hybrid of r²SCAN with a quarter of exact exchange, with spin. DFT starts from a learned potential's guess (PET-MAD or PET-OMat) where that lies near the starting structure, and from the starting structure too where the guess goes far. A few collinear magnetic orders are tried wherever a moment survives, and the relaxation keeps the starting symmetry unless such an order lowers it. All this is at 0 K, for perfectly ordered crystals, without zero-point energy, spin–orbit coupling, a Hubbard U or long-range dispersion forces. Here r²SCAN relaxes each crystal first and searches its magnetic orders. r²SCAN0 then relaxes it again on a coarser k-mesh, and its energy is corrected to the usual mesh by the change that r²SCAN shows between the two. In HSE06, where we tested it, that leaves an error of about 2 meV per atom in an insulator, and up to 20 in a metal. Where both functionals give a crystal no moments and a gap of over 0.15 eV, and r²SCAN shows that the coarser mesh displaces its structure, that is corrected in the same way."}, "structure": {"cell": {"a": 5.012, "c": 13.678}, "sites": [["Fe", "12c", 0, 0, 0.1451], ["O", "18e", 0.3055, 0, 0.25]], "relaxed_in": "r²SCAN0", "starting_structure": "a measured one from the Crystallography Open Database", "before_relaxation": {"space_group": "R-3c", "cell": {"a": 5.036, "c": 13.747}, "sites": [["Fe", "12c", 0, 0, 0.1448], ["O", "18e", 0.3061, 0, 0.25]]}}, "values": {"volume_Å3_per_atom": 9.92, "density_g_per_cm3": 5.35, "formation_energy_eV_per_atom": -2.064, "band_gap_eV": 4.9, "least_direct_gap_eV": 4.91, "magnetic_order": "antiferromagnetic", "net_spin_moment_μB_per_formula_unit": 0.0, "largest_atomic_spin_moment_μB": 4.02}, "measured": ["Measured at an unlisted temperature: a = 5.036 Å and c = 13.747 Å (Maslen et al., Acta Crystallographica B, 1994; COD 2101167). The relaxed volume is 1.4% smaller. In the measured cell, the relaxed fractional coordinates put every atom within 0.01 Å of its measured place."], "notes_on_the_results": {"notes": ["Relaxed Fe₂O₃: space group R-3c, 10 atoms in the primitive cell, 9.92 Å³ per atom, 5.35 g/cm³", "Neighbours: Fe has 6 O (3 at 1.94 and 3 at 2.10 Å) [FeO₆ octahedron, angles 78 to 102°]. O has 4 Fe (2 at 1.94 and 2 at 2.10 Å). The shortest Fe–Fe distance is 2.87 Å.", "Formation energy: −2.064 eV per atom, from ferromagnetic bcc Fe (space group Im-3m) and O₂ molecules.", "Magnetism: antiferromagnetic, with no net moment. Spins are opposed in all of the Fe–Fe pairs at 2.87 Å and in none at 2.95 Å. The moments within atomic spheres, whose radii are about 0.4 of each atom's shortest bond and so grow with it, are Fe ±4.02 μB. r²SCAN searched the magnetic orders from 13 collinear starts, and its best with opposed spins was then relaxed in r²SCAN0, as were parallel spins. In r²SCAN0 it lies 188 meV per Fe below them. In r²SCAN itself, the best order with opposed spins lies 398 meV per Fe below parallel spins.", "r²SCAN had relaxed the crystal to 9.96 Å³ per atom.", "Band gap (r²SCAN0): 4.90 eV, indirect, from a point near k = (0.16, 0.41, 0.1) to a point near k = (0, 0.5, 0.25). At their nearest, the two edges' k-points lie 0.21 Å⁻¹ apart. The least direct gap is 4.91 eV, at a point near k = (0.16, 0.41, 0.1). On this structure r²SCAN's gap is 1.49 eV, from a point near k = (0.16, 0.41, 0.1) to a point near k = (0.33, 0.25, 0.58), and its least direct gap is 1.51 eV. Here k is in the reciprocal axes of the conventional cell."]}, "run_times": {"this_calculation": ["r²SCAN single point, 21 runs: from 3 s (10 atoms, 5×5×5 k-mesh, light settings) to 24 s (20 atoms, 64 k-points, spin-polarised, light settings) on 4 vCPUs, summing to 3.2 min.", "r²SCAN single point (10 atoms, 432 k-points, spin-polarised): 10 s on 16 vCPUs (Intel Xeon).", "r²SCAN relaxation, 2 runs (10 atoms, spin-polarised): 12 s (108 k-points, 7 steps) and 24 s (6×6×6 k-mesh, 6 steps) on 4 vCPUs.", "r²SCAN0 single point, 2 runs (10 atoms, 4×4×4 k-mesh, spin-polarised): 11 to 16 s each on 16 vCPUs.", "PBEsol+U single point, 2 runs (10 atoms, 3×3×3 k-mesh, spin-polarised): 3 to 4 s each on 4 vCPUs.", "r²SCAN0 single point, 2 runs (10 atoms, 4×4×4 k-mesh, spin-polarised): 25 to 47 s each on 16 vCPUs.", "r²SCAN0 relaxation, 2 runs (10 atoms, 4×4×4 k-mesh, spin-polarised, 5 steps): 48 to 82 s each on 16 vCPUs.", "r²SCAN single point with band energies, 3 runs (10 atoms, 432 k-points, spin-polarised): from 7 s (bands at 76 k-points) to 17 s (bands at 94 k-points) on 16 vCPUs (Intel Xeon), summing to 31 s.", "r²SCAN0 single point with band energies (10 atoms, 4×4×4 k-mesh, bands at 4 k-points, spin-polarised): 16 s on 16 vCPUs (AMD EPYC).", "Together these used 92 vCPU-minutes."]}}